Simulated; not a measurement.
{"formula": "HgIn2Te4", "space_group": "I-4", "property": "the band gap in LAK, TASK, mTASK or HLE17, semilocal stand-ins for a hybrid", "method": {"name": "a meta-GGA made for gaps, starting from the crystal as relaxed in r²SCAN+rVV10", "program": "VASP 6.6.1", "settings": {"functional": "HLE17"}, "run_in": "HLE17", "in_general": "Each meta-GGA is self-consistent on the ground state's structure and magnetic order, without spin–orbit coupling. In our tests against measured gaps, mean errors for s–p semiconductors and wide-gap insulators were: TASK +0.1 and −0.5 eV, mTASK +0.4 and +0.5, LAK −0.2 and −2.4, HLE17 −0.3 and −1.7, and r²SCAN −0.6 and −2.5. All were low for oxides with empty d shells, and TASK averaged −0.7 in oxides and fluorides. VASP gives the levels, and our own scripts find the band edges. Any check in GPAW calls Libxc through a wrapper of our own for LAK and HLE17, and makes some of its PAW files afresh.", "caveats": ["HLE17's authors scaled its exchange and correlation empirically, partly to match semiconductors' measured band gaps, and this crystal may have been among those used.", "Two orderings of Hg and In have been reported. This is the one in I-4, and the one in I-42m is calculated apart."]}, "structure": {"cell": {"a": 6.284, "c": 12.457}, "sites": [["Hg", "2a", 0, 0, 0], ["In", "2b", 0, 0, 0.5], ["In", "2c", 0, 0.5, 0.25], ["Te", "8g", 0.2221, 0.2732, 0.6383]], "relaxed_in": "r²SCAN+rVV10", "starting_structure": "a measured one from the Crystallography Open Database"}, "values": {"band_gap_in_HLE17_in_eV": 0.98, "excess_of_the_least_direct_gap_over_the_band_gap_in_HLE17_in_eV": 0}, "notes_on_the_results": {"notes": ["Band gap in HLE17, by VASP, on the structure that r²SCAN+rVV10 gave: 0.98 eV, direct, at Γ.", "Band gap in r²SCAN+rVV10 itself, by our DFT code in the ground state: 0.96 eV, direct, at Γ."]}, "run_times": {"this_calculation": ["VASP, HLE17 ground state and band-edge search (7 atoms, 75 k-points): 3.2 min on 16 vCPUs (AMD EPYC)."]}}